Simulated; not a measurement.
{"formula": "HfRuTe", "space_group": "F-43m", "property": "refractive index and optical absorption", "method": {"name": "r²SCAN by independent particles, moved to HSE06's gap, without excitons, local fields, phonons or spin–orbit coupling", "program": "dft", "known_error": "In our tests on 54 crystals with direct gaps over 1.2 eV, it missed the refractive index measured below the gap by 3% on average, while Abbe numbers were about a quarter too high, and absorption near the edge was often only half the measured."}, "notes": ["The onsets share the error of HSE06's gap. In our tests on 13 compounds of Ru, Rh or Os without moments, to which it gave under 2.3 eV, HSE06's gap was always wider than the measured one, by 0.35 eV on average."], "caution": "Some of these results are doubtful; see the notes after them.", "structure": {"cell": {"a": 6.261}, "sites": [["Hf", "4a", 0, 0, 0], ["Ru", "4c", 0.25, 0.25, 0.25], ["Te", "4b", 0.5, 0.5, 0.5]], "relaxed_in": "r²SCAN", "starting_structure": "a calculated one from the Alexandria database"}, "values": {"refractive_index_at_long_wavelengths": 3.88, "electronic_permittivity": 15.1, "refractive_index_at_589_nm": 4.41, "abbe_number": null, "onset_of_direct_absorption_at_1_per_μm_eV": 0.89, "onset_above_band_gap_eV": 0.14, "onset_of_direct_absorption_at_10_per_μm_eV": 2.55, "direct_absorption_at_589_nm_per_μm": 5.2, "efficiency_of_an_ideal_solar_cell_0.5_μm_thick_by_direct_absorption_percent": 21.5}, "ground_state": {"method": "r²SCAN", "program": "dft", "energy_above_hull_meV_per_atom": 65, "magnetic_order": "none"}, "notes_on_the_results": {"notes": ["Every transition is moved up by 0.27 eV, which makes the least direct gap 0.75 eV, as in HSE06. That is also its band gap.", "The transition across r²SCAN's least direct gap, at Γ, is allowed: its Kane energy 2|p|²/m is 1.38 eV, as a mean over polarisations. That is summed over the 3 transitions within about 0.03 eV of the lowest.", "Up to 8 eV, the mean ε₂, smoothed, has peaks of 22 at 3.7 eV and 13 at 7.2 eV.", "Light of 589 nm lies above the direct gap, so the index there is the real part of a complex one, which we haven't tested and which can change fast with the wavelength. The index rises by 0.8202 from 656 to 486 nm, for an Abbe number of 4.2, which doesn't count, since the crystal absorbs at or near those wavelengths.", "Sunlight (AM1.5G) offers 57.6 mA/cm² above the band gap of 0.75 eV, of which a film 500 nm thick on a mirror, with no reflection at its front, absorbs 49.9. With only the radiative loss of a perfect absorber with that gap, a film's efficiency would be 21.5%.", "The remaining notes are on the crystal's structure and ground state.", "In r²SCAN, a gap as narrow as this crystal's is often half the real one, or less."]}, "run_times": {"this_property": ["HSE06 single point with band energies (3 atoms, 6×6×6 k-mesh, bands at 1 k-point): 11 s on 16 vCPUs (AMD EPYC).", "HSE06 single point (3 atoms, 6×6×6 k-mesh): 14 s on 16 vCPUs (AMD EPYC).", "r²SCAN single point with independent-particle optics, 2 runs (3 atoms, 8×8×8 k-mesh): 7 s (1 k-point for the optics, 15 empty bands) and 30 s (23 empty bands) on 4 vCPUs (AMD EPYC).", "Together these used 9.1 vCPU-minutes."]}}